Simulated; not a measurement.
{"formula": "Pd8PtCu2", "space_group": "C2/m", "property": "orbital make-up of the electronic states", "method": {"name": "r²SCAN, with Löwdin's projections of the states", "program": "our DFT code", "known_error": "In our tests on 61 crystals, our DFT code and VASP agreed within 0.05 eV on a centre and 1 point on a share nine times in ten, but another choice of orbitals often changes a share by 10 to 60% of itself, and typically moves a centre by 0.1 eV, or by 0.3 for an early metal's d and 0.7 for a metal's p."}, "notes": ["Our DFT code projects the states on free atoms' orbitals, made orthogonal by Löwdin's method, and our own script averages over energy, so counts and shares are approximate.", "A shell's centre is the mean energy of the middle 80% of its filled states, over all its element's atoms, and its marks are the means around their 10% and 90% points. Its count includes its share of the bonds, so a formally empty shell has one too.", "Energies are from the Fermi level, and states are counted down to −12 eV. A shell may have gaps between its marks, so its centre is a mean and needn't be a level. Weight in a distant band can pull a mark far out, and the centre too.", "Densities of states are of both spins, and are converged to about 5%, except beside narrow peaks and in dips. Those at the Fermi level are averaged over about 0.1 eV, so beside a steep edge they take in its tail.", "The rest of the states lies in shells that aren't named, such as most elements' outer s, or in no orbital, as between the atoms. Most metals' empty p shells aren't projected on, so their neighbours' counts and shares take in part of that weight.", "These states are calculated without spin–orbit coupling, which would split Pt 5d."], "caution": "The crystal's structure or ground state is in some doubt; see the notes after the results.", "structure": {"cell": {"a": 13.961, "b": 3.856, "c": 6.098, "beta": 105.21}, "sites": [["Pd", "4i", 0.0911, 0, 0.4486], ["Pd", "4i", 0.1821, 0, 0.9124], ["Pd", "4i", 0.2719, 0, 0.3658], ["Pd", "4i", 0.4553, 0, 0.2647], ["Pt", "2a", 0, 0, 0], ["Cu", "4i", 0.3625, 0, 0.8177]], "relaxed_in": "r²SCAN", "starting_structure": "a calculated one from the Alexandria database"}, "values": {"filled_shells": {"Pd 4d": {"electrons_per_atom": 9.3, "centre_eV": -2.62, "lower_mark_eV": -4.7, "upper_mark_eV": -0.5}, "Pt 5d": {"electrons_per_atom": 9.0, "centre_eV": -3.1, "lower_mark_eV": -5.1, "upper_mark_eV": -0.5}, "Cu 3d": {"electrons_per_atom": 9.8, "centre_eV": -1.99, "lower_mark_eV": -3.7, "upper_mark_eV": -0.7}}, "states_at_the_fermi_level_per_eV_per_atom": 1.24, "mean_states_per_eV_per_atom_in_ranges_from_the_fermi_level": {"−1.5 to 0 eV": 1.84, "−0.3 to 0 eV": 1.54, "0 to 0.3 eV": 0.98, "0 to 1.5 eV": 0.4}, "shares_at_the_fermi_level_percent": {"Pd 4d": 77, "Pt 5d": 11, "Cu 3d": 5, "the rest": 7}, "states_at_the_fermi_level_per_eV_per_atom_of_its_element": {"Pd 4d": 1.31, "Pt 5d": 1.56, "Cu 3d": 0.34}}, "ground_state": {"method": "r²SCAN", "program": "our DFT code", "energy_above_hull_meV_per_atom": 10, "magnetic_order": "ferromagnetic", "kind_of_order_is_decided_in_this_method": false}, "notes_on_the_results": {"notes": ["Within 1.5 eV of the Fermi level the density of states, per eV and atom and averaged over about 0.1 eV, is highest (2.20) at the lower end of that range. Within 1.5 eV of the Fermi level it is lowest (0.21) at +0.65 eV.", "The remaining notes are on the crystal's structure and ground state.", "The magnetic order is undecided, since the lowest states are too close to rank with confidence. DFT often gives a metal weak moments that the real one lacks, so this one's may not be real.", "Spin–orbit coupling takes the ground state's largest spin moment from 0.12 to 0.04 μB."]}, "run_times": {"this_property": ["Our DFT code, r²SCAN single point with density of states (11 atoms, 600 k-points, 3,564-point k-mesh for the density of states, spin-polarised): 3.7 min on 16 vCPUs (AMD EPYC)."]}}